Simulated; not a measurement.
{"formula": "Pt2Sc2O7", "space_group": "Fd-3m", "property": "lattice thermal conductivity", "of": {"temperature_K": 300}, "method": {"name": "the phonons' Boltzmann equation with three-phonon, four-phonon and isotope scattering, and wave-like tunnelling between branches, on forces from r²SCAN", "program": "The DFT code, phono3py 4.13 and FourPhonon 1.3, with our own scripts for the force constants", "known_error": "In our test of r²SCAN near 300 K on 44 crystals that are bonded in three dimensions, it lay typically 13% above single crystals' measured values and 50% above polycrystals', and one in ten was off by a factor of 2."}, "notes": ["The conductivity is a mean over directions, for the perfect lattice as it is at 0 K, whether or not that survives to this temperature.", "The force constants were fitted to the forces in 32 randomly displaced supercells, with Born charges found by perturbation theory with r²SCAN.", "The strongest bonds set the cubic forces' share, which says little of a loosely held atom.", "The carriers' medians are weighted by the heat that each mode carries, and that of the free path needn't be the product of the other two. These medians follow whichever modes still carry the heat, so more scattering can raise them.", "Branches are counted from the lowest at each wavevector.", "The phonons' mesh has 343 wavevectors, and a listed mode's share of the heat is that of all its equivalent wavevectors together. The modes nearest Γ also stand for the longer waves that the mesh misses, so their shares, and those of the lowest frequencies, depend on the mesh.", "Tunnelling between branches is in the conductivity, and is left out of the shares of the heat and of the medians.", "The crystal is taken as perfectly ordered, and any mixing of its elements on one kind of site, as in a solid solution, would usually lower the conductivity, and greatly if their masses differ widely.", "An element's sites are numbered in the order in which the structure lists them.", "Wavevectors q are in the reciprocal axes of the conventional cell.", "The values leave out spin–orbit coupling.", "The remaining notes are on the crystal's structure and ground state.", "In our tests on compounds of Rh, Ir, Pd, Pt or Au with oxygen or a halogen, the gap in r²SCAN was typically 30 to 50% narrower than HSE06's, which may itself be too wide."], "structure": {"origin_choice": 2, "cell": {"a": 9.86}, "sites": [["Pt", "16c", 0, 0, 0], ["Sc", "16d", 0.5, 0.5, 0.5], ["O", "8b", 0.375, 0.375, 0.375], ["O", "48f", 0.3486, 0.125, 0.125]], "relaxed_in": "r²SCAN", "starting_structure": "a calculated one from the Materials Project"}, "values": {"conductivity_W_per_m_K": 16, "isotopically_pure_conductivity_W_per_m_K": 17, "conductivity_in_100_nm_grains_W_per_m_K": 6.6, "frequency_below_which_heat_is_carried_in_100_nm_grains_cm-1": {"50%": 89, "90%": 207}, "percent_of_heat_by_the_lowest_three_branches_in_100_nm_grains": 73, "lattice_thermal_diffusivity_mm2_per_s": 6.0, "isochoric_heat_capacity_MJ_per_m3_K": 2.77, "heat_carriers": {"median_free_path_nm": 210, "median_speed_km_per_s": 3.8, "median_lifetime_ps": 35, "percent_of_heat_capacity_that_carries_half_the_heat": 0.33}, "frequency_below_which_heat_is_carried_cm-1": {"50%": 55, "90%": 127}, "percent_of_heat_by_frequency_cm-1": {"0 to 40": 30, "40 to 60": 27, "60 to 80": 9, "80 to 100": 12, "100 to 120": 8, "120 to 140": 5, "140 to 160": 2, "160 to 180": 1, "over 180": 5}, "percent_of_heat_by_branch": {"1": 25, "2": 43, "3": 20, "4": 3, "5": 1, "6": 1, "7 to 66": 7}, "modes_that_carry_the_most_heat": [{"branch": 2, "at": "q = (2/7, 2/7, 0)", "equivalent_wavevectors": 12, "frequency_cm-1": 54, "speed_km_per_s": 3.8, "lifetime_ps": 170, "percent_of_heat": 13.1}, {"branch": 1, "at": "q = (1/7, 1/7, 1/7)", "equivalent_wavevectors": 8, "frequency_cm-1": 32, "speed_km_per_s": 3.8, "lifetime_ps": 190, "percent_of_heat": 12.5}, {"branch": 2, "at": "q = (1/7, 1/7, 1/7)", "equivalent_wavevectors": 8, "frequency_cm-1": 32, "speed_km_per_s": 3.8, "lifetime_ps": 190, "percent_of_heat": 12.5}, {"branch": 3, "at": "q = (1/7, 1/7, 1/7)", "equivalent_wavevectors": 8, "frequency_cm-1": 55, "speed_km_per_s": 6.4, "lifetime_ps": 33, "percent_of_heat": 6.2}, {"branch": 3, "at": "q = (2/7, 0, 0)", "equivalent_wavevectors": 6, "frequency_cm-1": 66, "speed_km_per_s": 6.5, "lifetime_ps": 33, "percent_of_heat": 4.5}, {"branch": 2, "at": "q = (3/7, 3/7, 1/7)", "equivalent_wavevectors": 24, "frequency_cm-1": 81, "speed_km_per_s": 3.6, "lifetime_ps": 38, "percent_of_heat": 4.2}, {"branch": 3, "at": "q = (3/7, 1/7, 1/7)", "equivalent_wavevectors": 24, "frequency_cm-1": 104, "speed_km_per_s": 5.6, "lifetime_ps": 10, "percent_of_heat": 3.0}, {"branch": 1, "at": "q = (3/7, 1/7, 1/7)", "equivalent_wavevectors": 24, "frequency_cm-1": 59, "speed_km_per_s": 3.5, "lifetime_ps": 24, "percent_of_heat": 2.9}], "heat_capacity_weighted_anharmonic_linewidth_percent_of_frequency": 1.9, "cubic_forces_at_classical_thermal_displacements_percent_of_harmonic": 12, "four_phonon_percent_of_heat_carrying_phonons_scattering": 5, "tunnelling_percent_of_conductivity": 3}, "ground_state": {"method": "r²SCAN", "program": "dft", "energy_above_hull_meV_per_atom": 0, "magnetic_order": "none"}, "notes_on_the_results": {"notes": ["The conductivity would be 6% higher without four-phonon scattering, and unchanged in the relaxation-time approximation.", "Our own correction for the longest sound waves, which phono3py's mesh samples poorly, gives 20% of the conductivity.", "The grains' walls are taken to scatter every phonon. The conductivity in grains includes 0.52 W/(m K) of tunnelling, which was calculated again with the walls' scattering added to the modes' widths.", "Tunnelling isn't calculated again for the mean values without four-phonon scattering and with one isotope of each element, but is held at 0.53 W/(m K).", "By the fitted force constants, the lowest optical mode at Γ is 146 cm⁻¹, with 96% of its kinetic energy on Sc; and the lowest mode of the waves that double the cell, at X, is 104 cm⁻¹, with 61% of its kinetic energy on Pt, 29% on O (27% on O2) and 10% on Sc. A mode can be low because its atoms are heavy, so these shares needn't show which atom is held most loosely.", "A separate calculation of its harmonic spectrum, by frozen waves, found no imaginary mode at its own wavevectors."]}, "run_times": {"this_property": ["Drawing of randomly displaced supercells: 2 s on 4 vCPUs (Intel Xeon).", "r²SCAN single point, 24 runs: from 8 s (110 atoms, 2 k-points) to 30 s (110 atoms, 2×2×2 k-mesh) on 16 vCPUs (AMD EPYC), summing to 5.7 min.", "r²SCAN single point, 12 runs: from 17 s to 24 s (both of those: 66 atoms, 4 k-points) on 4 vCPUs (AMD EPYC), summing to 3.9 min.", "r²SCAN DFPT permittivity and Born charges with their ground state (22 atoms, 4×4×4 k-mesh, further k-points of its own for the field's response): 15 s on 16 vCPUs (AMD EPYC).", "phono3py and FourPhonon, phonon Boltzmann transport with three-phonon scattering and randomly sampled four-phonon processes, after a fit of force constants to given forces (22 atoms, 343 three-phonon q-points): 69 s on 16 vCPUs (Intel Xeon).", "Together these used 2.2 vCPU-hours."]}}